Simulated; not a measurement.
{"formula": "TaSbO5", "space_group": "C2/c", "property": "elastic stiffness", "method": {"name": "r²SCAN, from the stresses under strains of about 1% with the atoms relaxed, at 0 K", "program": "dft", "known_error": "In our tests of r²SCAN on semiconductors and insulators without moments, the bulk modulus was typically 6% from the measured one (167 crystals), and the shear modulus 4%, mostly too high (57)."}, "notes": ["The constants are the independent ones, in Voigt's notation, with x along a and y in the plane of a and b.", "The first three moduli are a polycrystal's, as Hill's means of Reuss's and Voigt's bounds, and they give the sound speeds and the Debye temperature. The hydrostatic bulk modulus is a single crystal's, in the limit of zero pressure. The minimum conductivity is Cahill's estimate of what vibrations alone would carry in the same solid fully disordered, at high temperature, and isn't the crystal's.", "An elastically stable crystal can still have unstable vibrations.", "The values leave out spin–orbit coupling.", "The remaining notes are on the crystal's structure and ground state.", "In a wide-gap oxide of Ti, V, Nb, Ta, Mo or W, the gap in r²SCAN is typically 0 to 15% below the measured edge of absorption, by our tests."], "caution": "Some of these results are doubtful; see the notes after them.", "values": {"bulk_modulus_GPa": 222, "shear_modulus_GPa": 114, "young_modulus_GPa": 293, "poisson_ratio": 0.28, "elastically_stable": true, "elastic_constants_GPa": {"C11": 547, "C12": 66.5, "C13": 138, "C22": 457, "C23": 150, "C33": 329, "C44": 86.3, "C55": 179, "C66": 73.6, "C15": 177, "C25": -54.5, "C35": -13.7, "C46": -6.6}, "density_g_per_cm3": 7.46, "hydrostatic_bulk_modulus_GPa": 218, "bulk_modulus_bounds_GPa": [218, 227], "shear_modulus_bounds_GPa": [95.4, 133], "universal_anisotropy_index": 2.0, "bulk_over_shear_modulus": 1.95, "young_moduli_along_x_y_z_GPa": [294, 367, 243], "linear_compressibilities_along_x_y_z_per_TPa": [1.56, 1.26, 1.77], "longitudinal_sound_speed_km_per_s": 7.09, "transverse_sound_speed_km_per_s": 3.91, "mean_sound_speed_km_per_s": 4.36, "debye_temperature_K": 564, "minimum_lattice_thermal_conductivity_W_per_m_K": 1.6}, "structure": {"cell": {"a": 8.423, "b": 6.19, "c": 7.207, "beta": 115}, "sites": [["Ta", "4e", 0, 0.4673, 0.25], ["Sb", "4a", 0, 0, 0], ["O", "4e", 0, 0.1252, 0.25], ["O", "8f", 0.0129, 0.313, 0.9568], ["O", "8f", 0.2483, 0.4683, 0.3666]], "relaxed_in": "r²SCAN", "starting_structure": "a calculated one from the Alexandria database"}, "ground_state": {"method": "r²SCAN", "program": "dft", "energy_above_hull_meV_per_atom": 13, "magnetic_order": "none"}, "notes_on_the_results": {"notes": ["The crystal is so anisotropic that its polycrystal's shear modulus, and what follows from that, is only a rough guide.", "The remaining notes are on the crystal's structure and ground state.", "The crystal lies 13 meV per atom above another structure of this formula, one from our own calculations in space group Cc."]}, "run_times": {"this_property": ["r²SCAN relaxation in a fixed cell for the elastic constants, 9 runs (14 atoms, 128 k-points): from 8 s (2 steps) to 21 s (6 steps) on 16 vCPUs (AMD EPYC), summing to 2.4 min."]}}